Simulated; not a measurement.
{"formula": "Pb3O4", "space_group": "P4_2/mbc", "property": "surface energy and band edges", "of": {"face": "(1 1 0)", "termination": "Pb, with O at 0.88 Å beneath it as cut"}, "method": {"name": "r²SCAN on a slab, with HSE06 for the band edges that are marked so", "program": "dft", "known_error": "In our tests on ten faces, ionisation energies were on average 0.4 eV off in HSE06 and 0.8 in r²SCAN, and up to 1.1 and 1.7 too low (MgO), and seven faces' affinities 0.3 and 0.4 eV off on average, and up to 0.9 and 1.2; the surface energy is untested."}, "notes": ["The cut breaks 4.8 Pb–O (2.33 Å) bonds per nm², for the two new faces together.", "The slab is bare and stoichiometric. A learned potential (PET-OMat) chose its cut and starting positions, from which r²SCAN relaxed it, with its middle held. A reconstruction may have been missed.", "The remaining notes are on the crystal's structure and ground state.", "The gap in r²SCAN is typically 20 to 30% too narrow, by our tests."], "structure": {"cell": {"a": 8.902, "c": 6.631}, "sites": [["Pb", "4d", 0, 0.5, 0.25], ["Pb", "8h", 0.1453, 0.1641, 0], ["O", "8g", 0.3289, 0.8289, 0.25], ["O", "8h", 0.0945, 0.6342, 0]], "relaxed_in": "r²SCAN", "starting_structure": "a measured one from the Crystallography Open Database", "slab": {"atoms": 84, "thickness_A": 18.9, "surface_cell": {"a": 6.63, "b": 12.59, "gamma": 90.0}}}, "values": {"surface_energy_J_per_m2": 0.29, "ionisation_energy_eV": 5.01, "electron_affinity_eV": 3.49, "ionisation_energy_hse06_eV": 5.34, "electron_affinity_hse06_eV": 3.25, "gap_at_face_eV": 1.52, "tensile_surface_stress_averaged_over_directions_N_per_m": 0.1, "outer_atoms_move_out_from_slab_middle_A": {"Pb": -0.4}}, "ground_state": {"method": "r²SCAN", "program": "dft", "energy_above_hull_meV_per_atom": 0, "magnetic_order": "none"}, "notes_on_the_results": {"notes": ["The values leave out spin–orbit coupling, which takes the crystal's gap from 1.52 to 1.48 eV, and can move both band edges."]}, "run_times": {"this_property": ["The learned potential PET-OMat, first guess at the structure, which DFT may not use (28 atoms): 16 s on 4 vCPUs (AMD EPYC).", "The learned potential PET-OMat, screening and relaxations of candidate slabs, 3 runs (at most 128 atoms): from 1.7 min (1 face) to 12 min (12 faces) on 16 vCPUs, summing to 17 min.", "r²SCAN relaxation in a fixed cell, 5 runs (cell with vacuum): from 38 s (56 atoms, 6 k-points, 7 steps) to 57 s (84 atoms, 3 k-points, 6 steps) on 16 vCPUs (AMD EPYC), summing to 4.1 min.", "r²SCAN single point, 6 runs (cell with vacuum): from 23 s (56 atoms, 8 k-points) to 4.1 min (140 atoms, 8 k-points) on 16 vCPUs (AMD EPYC), summing to 8.7 min.", "r²SCAN single point, 5 runs: from 18 s (28 atoms, 36 k-points) to 56 s (56 atoms, 4 k-points, cell with vacuum) on 4 vCPUs (AMD EPYC), summing to 3.0 min.", "r²SCAN single point with band energies, 2 runs (84 atoms, cell with vacuum): 81 s (8 k-points, bands at 14 k-points) and 2.1 min (12 k-points, bands at 16 k-points) on 16 vCPUs (AMD EPYC).", "r²SCAN single point with band energies (28 atoms, 16 k-points, bands at 1 k-point): 17 s on 4 vCPUs (AMD EPYC).", "HSE06 single point (28 atoms, 16 k-points): 19 s on 16 vCPUs (AMD EPYC).", "HSE06 single point, 2 runs (56 atoms, cell with vacuum): 13 min (2 k-points) and 18 min (4 k-points) on 16 vCPUs (AMD EPYC).", "Together these used 18 vCPU-hours.", "These runs were for 3 cuts of its faces together."]}}